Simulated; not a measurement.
{"formula": "Sc3HfRu4", "space_group": "R-3m", "property": "orbital make-up of the electronic states", "method": {"name": "r²SCAN, with Löwdin's projections of the states", "program": "our DFT code", "known_error": "In our tests on 61 crystals, our DFT code and VASP agreed within 0.05 eV on a centre and 1 point on a share nine times in ten, but another choice of orbitals often changes a share by 10 to 60% of itself, and typically moves a centre by 0.1 eV, or by 0.3 for an early metal's d and 0.7 for a metal's p."}, "notes": ["Our DFT code projects the states on free atoms' orbitals, made orthogonal by Löwdin's method, and our own script averages over energy, so counts and shares are approximate.", "A shell's centre is the mean energy of the middle 80% of its filled states, over all its element's atoms, and its marks are the means around their 10% and 90% points. Its count includes its share of the bonds, so a formally empty shell has one too.", "Energies are from the Fermi level, and states are counted down to −12 eV, or −17 for Sc 3d and Hf 5d. A shell may have gaps between its marks, so its centre is a mean and needn't be a level. Weight in a distant band can pull a mark far out, and the centre too.", "Densities of states are of both spins, and are converged to about 5%, except beside narrow peaks and in dips. Those at the Fermi level are averaged over about 0.1 eV, so beside a steep edge they take in its tail.", "The rest of the states lies in shells that aren't named, such as most elements' outer s, or in no orbital, as between the atoms. Most metals' empty p shells aren't projected on, so their neighbours' counts and shares take in part of that weight.", "The d shell of Sc is wide enough to take in part of the neighbours' states, so its weight in the filled states and at the Fermi level can be too high.", "These states are calculated without spin–orbit coupling, which would split Hf 5d."], "structure": {"cell": {"a": 4.528, "c": 22.141}, "sites": [["Sc", "3a", 0, 0, 0], ["Sc", "6c", 0, 0, 0.2513], ["Hf", "3b", 0, 0, 0.5], ["Ru", "6c", 0, 0, 0.1261], ["Ru", "6c", 0, 0, 0.3763]], "relaxed_in": "r²SCAN", "starting_structure": "a calculated one from the Alexandria database"}, "values": {"filled_shells": {"Sc 3d": {"electrons_per_atom": 1.8, "centre_eV": -1.83, "lower_mark_eV": -3.4, "upper_mark_eV": -0.4}, "Hf 5d": {"electrons_per_atom": 2.9, "centre_eV": -2.31, "lower_mark_eV": -3.6, "upper_mark_eV": -0.6}, "Ru 4d": {"electrons_per_atom": 7.5, "centre_eV": -1.79, "lower_mark_eV": -3.2, "upper_mark_eV": -0.6}}, "states_at_the_fermi_level_per_eV_per_atom": 0.62, "mean_states_per_eV_per_atom_in_ranges_from_the_fermi_level": {"−1.5 to 0 eV": 1.41, "−0.3 to 0 eV": 0.88, "0 to 0.3 eV": 0.5, "0 to 1.5 eV": 0.27}, "shares_at_the_fermi_level_percent": {"Ru 4d": 40, "Sc 3d": 27, "Hf 5d": 9, "the rest": 23}, "states_at_the_fermi_level_per_eV_per_atom_of_its_element": {"Sc 3d": 0.45, "Hf 5d": 0.47, "Ru 4d": 0.5}}, "ground_state": {"method": "r²SCAN", "program": "our DFT code", "energy_above_hull_meV_per_atom": 0, "magnetic_order": "none"}, "notes_on_the_results": {"notes": ["Within 1.5 eV of the Fermi level the density of states, per eV and atom and averaged over about 0.1 eV, is highest (1.91) at −0.90 eV. Within 1.5 eV of the Fermi level it is lowest (0.14) at +1.30 eV."]}, "run_times": {"this_property": ["Our DFT code, r²SCAN single point with density of states (8 atoms, 9×9×9 k-mesh, 17×17×17 k-mesh for the density of states): 25 s on 16 vCPUs (AMD EPYC)."]}}